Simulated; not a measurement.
{"property": "adsorption energy", "adsorbate": "HfF4", "adsorbate_name": "hafnium tetrafluoride", "adsorbate_formula": "F4Hf", "surface": "bare Cu(111)", "series": ["Adsorption of compounds of Hf on bare Cu(111), changing the ligands", "Adsorption of the compounds MF4 on bare Cu(111), changing the central atom M", "Adsorption of HfF4 on the close-packed faces of bare metals, changing the metal", "Adsorption of HfF4 on the metals, nitrides and oxides that meet in selective deposition, changing the surface"], "definition": "The energy of the slab with one adsorbate, less those of the relaxed clean slab and the free adsorbate, so that a negative one means binding. It has no zero-point, thermal or spin–orbit term.", "method": "Plane-wave PAW DFT, with a dipole correction and Gaussian smearing of 0.2 eV, extrapolated to none. r²SCAN+rVV10 relaxed the slabs at a cutoff of 570 eV with a shifted 2×2 mesh, and their energies are single points with a shifted 4×4 mesh. rev-vdW-DF2 and vdW-DF2 each relaxed the lowest structure and its references again, with no search of its own (so a looser form may be lower in it) and with the slab scaled to its own lattice, at 510 eV (570 for vdW-DF2). The free adsorbate is in a box, at Γ with 0.01 eV of smearing. The DFT code's cutoffs are the middle of a smooth edge, and its single points have its search for lower electronic states. The slab's runs have no spin.", "slab": "The slab was cut from the bulk crystal, with 4 atomic layers. The lowest 2 are held at the bulk's places. Its cell has 64 Cu, and one adsorbate on one side, which is 1.14 per nm².", "search": "The learned potential PET-MAD with D3 and another learned potential proposed poses from 208 starts and 48 further moves. DFT took a few steps in 10 trials, and went on to relax 4. The search was for the whole molecule, and didn't look for its reactions, whose products may lie much lower. Starts were put in contact, so a barrier may lie between the gas and a structure here.", "known_errors": "Against 16 measured energies of NH₃ and small organic molecules on Cu, Ag, Au and Pt, r²SCAN+rVV10 failed our check. It missed them by 0.22 eV on average (31% of their mean), always binding too strongly, and changes between like cases by 0.22 eV (42%). The other methods' errors in the energies were 11% in rev-vdW-DF2, 34% in vdW-DF2 and 55% in RPBE (4 cases). None of those adsorbates had F or Hf. Against the RPA on its own structures, on Cu, Ru, Mo and TiN, r²SCAN+rVV10 bound molecules more strongly by 0.42 eV on average (44%, in 38 cases), and atoms and radicals by 0.45 eV (12%, in 17). rev-vdW-DF2 did so by 21% and 13%. In 70 random cases, two searches that were at least as thorough as this one differed by over 0.05 eV in five (by up to 1.2 eV, or about 50%), and in a sixth only one of them found a minimum with the molecule whole. So a lower structure is missed in a few per cent or more. In 25 cases, 1.3 to 2 times the area moved the energy by 0.02 eV on average (1%), and 0.19 at most. On ten metallic faces two more held layers moved CO's and O's energies by 0.06 eV on average (2%), and by 0.13 at most.", "adsorption_energy_eV": {"r²SCAN+rVV10": -0.65, "rev-vdW-DF2": -0.27, "vdW-DF2": -0.31}, "agreement": "The 3 functionals agree on the sign. They span 0.38 eV, or 58% of r²SCAN+rVV10's value.", "log10_of_the_desorption_rate_per_s": {"about": "Only an estimate, which takes the binding energy for the barrier. Its prefactor of 1e16 per second is assumed, and could be off by two or three powers of ten. Each 0.1 eV of error in the energy is about another, and r²SCAN+rVV10 mostly binds too strongly, so the true rate is probably higher, and may lie outside the range. A reaction may come first.", "150 °C": {"r²SCAN+rVV10": 8, "range_over_the_functionals": [8, 13]}, "300 °C": {"r²SCAN+rVV10": 10, "range_over_the_functionals": [10, 14]}}, "in_r²SCAN+rVV10": {"geometry": {"about": "A bond here is a distance within 0.4 Å of the sum of two covalent radii, or 0.3 Å with H.", "binding": "Its Hf is bonded to 2 Cu of the surface; 2 of its F are each bonded to 1 Cu of the surface.", "bonds_to_the_surface": {"adsorbate Hf (which had bonds to 4 F) to surface Cu": {"ang": [2.94, 2.94], "bond_index_ICOBI": [0.21, 0.21]}, "adsorbate F (which had bonds to 1 Hf) to surface Cu": {"ang": [2.15, 2.15], "bond_index_ICOBI": [0.07, 0.07]}}, "height_of_its_lowest_F_over_the_outermost_Cu_ang": 2.22, "its_most_changed_bonds_free_and_adsorbed_ang": {"Hf–F": [[1.886, 1.992], [1.886, 1.99], [1.886, 1.881], [1.886, 1.881]]}, "largest_move_in_the_slab_but_for_H_ang": {"Cu": 0.09}, "shortest_distance_to_its_periodic_images_ang": 6.94}, "parts_of_the_energy_eV": {"straining_the_slab": 0.06, "straining_the_adsorbate": 1.07, "joining_the_two_in_those_shapes": -1.78}, "rVV10's_term_within_the_whole_eV": -0.36, "bader_charges_e": {"net_on_the_adsorbate's_atoms": -0.22, "at_its_closest_bonds_before_and_after": {"adsorbate Hf (which had bonds to 4 F)": [2.78, 2.67], "adsorbate F (which had bonds to 1 Hf)": [-0.69, -0.76], "surface Cu": [-0.03, -0.21]}}, "dipole_of_the_free_adsorbate_debye": 0.01, "work_function_clean_and_covered_eV": [4.93, 5.7], "d_band_centre_of_the_clean_site_from_the_fermi_level_eV": {"Cu": -2.6}, "vibrations": {"about": "Harmonic and unscaled. The slab is fixed but for atoms bonded to the adsorbate (unless 6.5 or more times as heavy as their partner), so some modes are partly the slab's. The zero-point change is with all of it fixed. The adsorbed list has only modes with over 12% of their kinetic energy on the adsorbate, so it may lack the Cu–Hf stretching against the surface, in which mostly the slab's lighter atom moves. Modes against the surface are rough, and those under 100 cm⁻¹ aren't listed.", "free_per_cm": [682, 663, 661, 661, 173, 173, 164, 163, 163], "adsorbed_per_cm": [664, 646, 514, 477, 264, 243, 192, 182, 177, 157, 144, 128, 127, 116], "change_of_zero_point_energy_on_adsorption_eV": 0.0}, "other_relaxed_structures": [{"binding": "Its Hf is near enough to the surface's Cu for a long or partial bond.", "closest_bonds": ["adsorbate Hf (which had bonds to 4 F) to surface Cu, 3.18 Å"], "energy_from_the_same_zero_eV": -0.65}, {"binding": "Its Hf is bonded to 1 Cu of the surface; 2 of its F are each bonded to 1 Cu of the surface.", "closest_bonds": ["adsorbate Hf (which had bonds to 4 F) to surface Cu, 2.72 Å", "adsorbate F (which had bonds to 1 Hf) to surface Cu, 2.18 Å"], "energy_from_the_same_zero_eV": -0.6}], "structure": {"about": "In Å, from the slab's nearest atom, with z along the outward normal.", "cell_ang": [[10.07, 0.0, 0.0], [-5.035, 8.721, 0.0], [0.0, 0.0, 27.0]], "adsorbate": ["Hf 0.00 2.19 2.51", "F -0.02 0.23 2.13", "F 1.55 2.17 3.57", "F -1.55 2.20 3.58", "F 0.01 4.14 2.14"], "nearest_atoms_of_the_slab": ["Cu 0.00 0.00 0.00", "Cu 0.00 4.35 0.00", "Cu -1.26 2.18 -0.15", "Cu 1.27 2.18 -0.15", "Cu -2.53 0.00 -0.09", "Cu 2.54 4.35 -0.09", "Cu -2.54 4.35 -0.09", "Cu 2.53 0.00 -0.10", "Cu 1.26 6.55 -0.10", "Cu -1.26 6.55 -0.10", "Cu -1.27 -2.19 -0.10", "Cu 1.27 -2.19 -0.10"]}}, "as_the_other_functionals_relaxed_it": {"rev-vdW-DF2": {"lattice_longer_by_percent": 1.3, "bond_from_its_Hf_to_Cu_ang": 3.02}, "vdW-DF2": {"lattice_longer_by_percent": 5.4, "binding": "Its Hf is near enough to the surface's Cu for a long or partial bond.", "distance_from_its_Hf_to_Cu_ang": 3.65}}, "orbital_levels_from_the_vacuum_eV": {"about": "An empty level within 1.2 eV of the vacuum is left out.", "r²SCAN+rVV10": {"free_adsorbate": {"highest_filled": -10.6, "lowest_empty": -1.22}}}, "runs_below": "They are those on the slab with its adsorbate, and any that ran out of memory. The references' had like inputs, and are left out with their warnings. The first steps were stopped after six on purpose, which the DFT code can call a failure.", "run_times": ["relaxations with a learned potential, and not DFT (69 atoms): 20 s on one shared H100.", "search for poses with the learned potential PET-MAD-S 1.6.0 and D3 (69 atoms): 978 s on 16 vCPUs (AMD EPYC).", "r²SCAN+rVV10 first steps from several poses in the DFT code, 3 runs (69 atoms): 336 to 637 s each on 8 vCPUs (AMD EPYC).", "r²SCAN+rVV10 relaxation (69 atoms): 236 s on 8 vCPUs (AMD EPYC).", "r²SCAN+rVV10 forces at displaced structures, for vibrations, in the DFT code (69 atoms): 3,428 s on 8 vCPUs (AMD EPYC).", "r²SCAN+rVV10 single point, 3 runs (69 atoms): 359 to 575 s each on 16 vCPUs (AMD EPYC).", "rev-vdW-DF2 relaxation (69 atoms): 147 s on 8 vCPUs (AMD EPYC).", "rev-vdW-DF2 single point (69 atoms): 107 s on 16 vCPUs (AMD EPYC).", "vdW-DF2 relaxation (69 atoms): 619 s on 8 vCPUs (AMD EPYC).", "vdW-DF2 single point (69 atoms): 133 s on 16 vCPUs (AMD EPYC)."]}